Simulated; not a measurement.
{"formula": "Nd3Pt2", "space_group": "R-3", "property": "phonon-limited electrical resistivity", "method": {"name": "Harmonic phonons and their coupling to the electrons by linear response in r²SCAN, without spin–orbit coupling, and then the Boltzmann equation, whose result our own script scales to the converged plasma energy", "program": "our DFT code", "known_error": "In our tests it gave 0.35 to 1.6 times the measured resistivities of 37 compounds, and typically 0.85 times, but no crystal in those tests has 4f moments."}, "notes": ["The mesh of phonons stands for a supercell 12 Å wide. The electrons' smearing of 0.4 eV, with which the phonons were calculated, can hide a weak charge-density wave. For the sums over the Fermi surface, the phonons and their coupling were interpolated onto a much denser mesh.", "The resistivity that is given without an axis is the inverse of the conductivity's mean over directions, the mean free path is a mean too, and the plasma energy a root mean square.", "In our tests on 20 superconductors, λ in r²SCAN was typically 1.5 times the value inferred from experiment.", "The remaining notes are on the crystal's structure and ground state.", "Nd is calculated as trivalent, with its 4f electrons held in the core, so their moment and levels are left out. Its PAW file is pslibrary's, regenerated with an added f projector that was set by agreement with VASP.", "The ground state's values with spin–orbit coupling are our DFT code's without it, plus the changes that VASP finds in r²SCAN, since our DFT code can't add it with our PAW files that hold 4f electrons in the core."], "caution": "Some of these results are doubtful; see the notes after them.", "structure": {"cell": {"a": 8.978, "c": 17.086}, "sites": [["Nd", "3a", 0, 0, 0], ["Nd", "6c", 0, 0, 0.1992], ["Nd", "18f", 0.012, 0.2584, 0.5919], ["Pt", "18f", 0.0178, 0.6134, 0.5706]], "relaxed_in": "r²SCAN", "starting_structure": "a calculated one from the Materials Project"}, "values": {"resistivity_300K_microohm_cm": 210, "resistivity_by_axis_300K_microohm_cm": {"a": 210, "c": 220}, "resistivity_rise_300K_percent_per_K": 0.34, "resistivity_77K_microohm_cm": 48, "resistivity_of_8nm_wire_along_best_of_three_axes_300K_microohm_cm": 240, "current_weighted_mean_free_path_300K_nm": 1.5, "drude_lifetime_300K_fs": 5.2, "electronic_thermal_conductivity_by_wiedemann_franz_300K_W_per_m_K": 3.5, "plasma_energy_eV": 2.1, "plasma_energy_by_axis_eV": {"a": 2.1, "c": 2.1}, "root_mean_square_fermi_speed_1e6_m_per_s": 0.22, "states_of_both_spins_at_fermi_level_per_eV_per_atom": 0.93, "electron_phonon_coupling_lambda": 0.8, "transport_electron_phonon_coupling": 0.79, "phonon_energy_below_which_half_of_the_transport_coupling_lies_meV": 7.3, "phonon_energy_below_which_half_of_the_resistivity_at_77K_lies_meV": 7.0}, "ground_state": {"method": "r²SCAN", "program": "our DFT code", "energy_above_hull_meV_per_atom": 10, "magnetic_order_without_4f_moments": "none"}, "notes_on_the_results": {"notes": ["In μΩ cm, the resistivity is 1207 times the transport coupling, λ_tr, over the square of the plasma energy in eV, times 0.99 for how fully 300 K excites the phonons, and times 1.01 for the rest: the current favours the states that scatter least, and the bands change within kT of the Fermi level. The rise with temperature and the value at 77 K are by Ziman's formula, which at 77 K lay 10 to 80% above the full Boltzmann equation in our tests.", "The mean free path is so short that a real crystal's resistivity would begin to saturate, below the value given. The wire is a square one along a, the best of three directions at right angles, whose walls scatter every electron diffusely. Wires in other directions may differ: in our two tests on cubic metals, they gave up to 7% more in NiAl, and about twice as much in ReO₃.", "The mean free path isn't scaled to the converged plasma energy, and its convergence with the mesh for the Fermi surface wasn't checked. With an eighth of the points on the mesh for the Fermi surface, the resistivity comes out within 1%, and the wire's differs by under 1%. The full mesh's density of states is within 3% of the converged one. The phonons' own mesh wasn't refined. At q = (0, 0, 1.5) and q = (0.5, 0, 0.5) in the reciprocal axes of the cell that is given, where a distortion would double the primitive cell, the phonons are merely interpolated, so an instability there could be missed.", "Spin fluctuations are left out, and if they are strong here they would add to the resistivity. The 4f moments of Nd, which would scatter the carriers too, are left out. Spin–orbit coupling is left out, which may matter with Pt."]}, "run_times": {"this_property": ["Our DFT code, r²SCAN single point (15 atoms, 3×3×3 k-mesh): 13 s on 4 vCPUs (Intel Xeon).", "Our DFT code, r²SCAN single point (15 atoms, 324 k-points): 23 s on 16 vCPUs (Intel Xeon).", "Our DFT code, r²SCAN relaxation (15 atoms, 5×5×5 k-mesh, 2 steps): 12 s on 16 vCPUs (Intel Xeon).", "Our DFT code, r²SCAN DFPT electron–phonon coupling with its ground state, Boltzmann resistivity and Eliashberg equations (15 atoms, 108 k-points, 4-point q-mesh, 2,048-point fine k- and q-mesh): 94 min on 60 vCPUs (Intel Xeon).", "Together these used 94 vCPU-hours."]}}